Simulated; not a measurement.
{"formula": "In2(CN2)3", "space_group": "R-3c", "property": "phonon spectrum", "method": {"name": "harmonic phonons by finite displacements in r²SCAN", "program": "The DFT code for the forces and phonopy 4.13 for the interpolation, with our own scripts for the force constants and sums", "known_error": "In our tests of r²SCAN on insulators without moments, the highest optical frequency at Γ, without any longitudinal shift, was typically 1.3% from the measured one (91 crystals) and the entropy at 298 K 1.2% (62), with nine in ten within about 6 and 4%, but one soft polar mode was 30% too low."}, "notes": ["The force constants are from frozen waves at 4 distinct wavevectors, on a superlattice that is at least 12 Å across.", "The LO–TO splitting is from Born charges and ε∞ found by perturbation theory with r²SCAN.", "The sums over the modes are given whether or not the crystal survives to each temperature, and leave out anharmonicity and thermal expansion.", "An instability between the calculated wavevectors could be missed, as could a weak one to a uniform strain.", "The Debye temperature is that of a Debye spectrum with the same mean frequency, and can lie far from the usual one, which rests on the sound waves.", "The dispersion's lines are in the reciprocal axes of the conventional cell, and run from Γ up to the wave that doubles the primitive cell. A point with * is interpolated, which is least sure for the lowest branches, and can make a real mode imaginary. At ζ = 0 the longitudinal modes have their shift for that direction.", "Wavevectors q are in the reciprocal axes of the conventional cell.", "The remaining notes are on the crystal's structure and ground state.", "The gap in r²SCAN is typically 20 to 30% too narrow, by our tests."], "values": {"has_imaginary_modes": false, "highest_frequency_cm-1": 2257, "optical_frequencies_at_gamma_cm-1": [57, 57, 110, 115, 134, 134, 143, 157, 157, 162, 178, 178, 179, 179, 183, 199, 204, 204, 223, 225, 225, 235, 235, 269, 269, 277, 320, 320, 327, 327, 359, 359, 381, 399, 399, 410, 412, 419, 447, 644, 644, 645, 645, 649, 652, 698, 698, 699, 699, 711, 716, 1347, 1347, 1355, 1369, 1369, 1375, 2035, 2035, 2067, 2067, 2108, 2257], "frequencies_at_zone_boundary_cm-1": {"q = (0, 0, 3/2)": [38, 38, 38, 38, 110, 110, 139, 139, 149, 149, 149, 149, 171, 171, 175, 175, 175, 175, 196, 196, 219, 219, 219, 219, 272, 272, 272, 272, 333, 333, 333, 333, 356, 356, 356, 356, 390, 390, 406, 406, 438, 438, 644, 644, 644, 644, 650, 650, 698, 698, 698, 698, 714, 714, 1358, 1358, 1358, 1358, 1365, 1365, 2051, 2051, 2051, 2051, 2256, 2256], "q = (0, 1/2, 1)": [53, 54, 84, 106, 106, 115, 118, 134, 138, 138, 150, 153, 159, 160, 164, 170, 174, 177, 188, 196, 197, 230, 244, 244, 264, 290, 300, 309, 318, 322, 332, 336, 341, 344, 362, 362, 368, 392, 404, 407, 416, 427, 642, 642, 649, 649, 650, 650, 699, 701, 701, 702, 712, 715, 1349, 1359, 1360, 1361, 1361, 1371, 2046, 2081, 2096, 2104, 2113, 2160], "q = (1/2, 0, 1/2)": [54, 54, 79, 79, 111, 111, 138, 138, 143, 143, 148, 148, 162, 162, 167, 167, 181, 181, 185, 185, 219, 219, 238, 238, 253, 253, 293, 293, 317, 317, 333, 333, 354, 354, 366, 366, 390, 390, 406, 406, 424, 424, 642, 642, 649, 649, 650, 650, 700, 700, 702, 702, 714, 714, 1349, 1349, 1360, 1360, 1371, 1371, 2057, 2057, 2079, 2079, 2153, 2153]}, "dispersion_cm-1": {"(ζ, 0, 0)": {"ζ = 0": [0, 0, 0, 57, 57, 110, 115, 133, 133, 143, 157, 157, 162, 178, 178, 179, 183, 185, 199, 204, 204, 223, 225, 226, 235, 269, 269, 277, 280, 320, 327, 327, 331, 359, 381, 387, 399, 399, 410, 412, 419, 447, 644, 645, 645, 649, 651, 652, 698, 699, 699, 708, 711, 716, 1347, 1347, 1355, 1369, 1369, 1375, 2035, 2057, 2067, 2067, 2108, 2257], "ζ = 3/4*": [40, 55, 66, 75, 102, 106, 121, 138, 139, 147, 150, 156, 161, 166, 169, 174, 180, 183, 190, 192, 217, 227, 235, 236, 250, 280, 281, 297, 308, 320, 330, 342, 343, 351, 358, 377, 388, 391, 395, 409, 426, 436, 643, 644, 647, 648, 650, 650, 699, 699, 700, 701, 713, 714, 1351, 1355, 1360, 1361, 1367, 1368, 2041, 2057, 2063, 2086, 2175, 2215], "ζ = 3/2": [53, 54, 84, 106, 106, 115, 118, 134, 138, 138, 150, 153, 159, 160, 164, 170, 174, 177, 188, 196, 197, 230, 244, 244, 264, 290, 300, 309, 318, 322, 332, 336, 341, 344, 362, 362, 368, 392, 404, 407, 416, 427, 642, 642, 649, 649, 650, 650, 699, 701, 701, 702, 712, 715, 1349, 1359, 1360, 1361, 1361, 1371, 2046, 2081, 2096, 2104, 2113, 2160]}, "(ζ, ζ, 0)": {"ζ = 0": [0, 0, 0, 57, 57, 110, 115, 133, 133, 143, 157, 157, 162, 178, 178, 179, 183, 185, 199, 204, 204, 223, 225, 226, 235, 269, 269, 277, 280, 320, 327, 327, 331, 359, 381, 387, 399, 399, 410, 412, 419, 447, 644, 645, 645, 649, 651, 652, 698, 699, 699, 708, 711, 716, 1347, 1347, 1355, 1369, 1369, 1375, 2035, 2057, 2067, 2067, 2108, 2257], "ζ = 1/3*": [73, 74, 87, 93, 109, 113, 116, 121, 141, 142, 142, 150, 156, 163, 167, 174, 177, 182, 186, 195, 214, 218, 233, 252, 260, 277, 292, 296, 300, 327, 328, 344, 353, 353, 362, 364, 383, 397, 399, 408, 414, 421, 642, 642, 649, 649, 650, 650, 701, 701, 701, 702, 714, 714, 1349, 1354, 1356, 1365, 1367, 1371, 2054, 2071, 2084, 2104, 2133, 2138], "ζ = 1/2": [53, 54, 84, 106, 106, 115, 118, 134, 138, 138, 150, 153, 159, 160, 164, 170, 174, 177, 188, 196, 197, 230, 244, 244, 264, 290, 300, 309, 318, 322, 332, 336, 341, 344, 362, 362, 368, 392, 404, 407, 416, 427, 642, 642, 649, 649, 650, 650, 699, 701, 701, 702, 712, 715, 1349, 1359, 1360, 1361, 1361, 1371, 2046, 2081, 2096, 2104, 2113, 2160]}, "(0, 0, ζ)": {"ζ = 0": [0, 0, 0, 57, 57, 110, 115, 133, 133, 151, 157, 157, 162, 178, 178, 179, 179, 183, 199, 204, 204, 223, 225, 225, 235, 235, 269, 269, 320, 320, 327, 327, 359, 359, 381, 398, 399, 399, 410, 412, 419, 448, 644, 644, 645, 645, 649, 652, 698, 698, 699, 699, 711, 716, 1347, 1347, 1355, 1369, 1369, 1375, 2035, 2035, 2067, 2067, 2254, 2257], "ζ = 3/4*": [21, 21, 51, 51, 80, 110, 113, 138, 138, 156, 158, 160, 160, 164, 164, 183, 186, 186, 198, 210, 210, 210, 227, 227, 247, 247, 273, 273, 315, 315, 337, 337, 356, 356, 384, 384, 384, 400, 400, 412, 427, 445, 644, 644, 645, 645, 649, 651, 698, 698, 699, 699, 712, 715, 1350, 1350, 1358, 1366, 1366, 1372, 2040, 2040, 2062, 2062, 2254, 2257], "ζ = 3/2": [38, 38, 38, 38, 110, 110, 139, 139, 149, 149, 149, 149, 171, 171, 175, 175, 175, 175, 196, 196, 219, 219, 219, 219, 272, 272, 272, 272, 333, 333, 333, 333, 356, 356, 356, 356, 390, 390, 406, 406, 438, 438, 644, 644, 644, 644, 650, 650, 698, 698, 698, 698, 714, 714, 1358, 1358, 1358, 1358, 1365, 1365, 2051, 2051, 2051, 2051, 2256, 2256]}}, "density_of_states": {"bin_width_cm-1": 200, "percent_of_modes": [30, 28, 6, 18, 0, 0, 9, 0, 0, 0, 8, 1]}, "mean_frequency_cm-1": 588, "mean_frequency_by_element_cm-1": {"In": 153, "C": 866, "N": 593}, "debye_temperature_of_the_mean_frequency_K": 1127, "widest_gap_cm-1": 660, "branch_groups": [{"branches": 42, "range_cm-1": [0, 448], "kinetic_energy_percent": {"N": 55, "In": 29, "C": 16}}, {"branches": 6, "range_cm-1": [642, 652], "kinetic_energy_percent": {"C": 59, "N": 41}}, {"branches": 6, "range_cm-1": [698, 716], "kinetic_energy_percent": {"C": 55, "N": 45}}, {"branches": 6, "range_cm-1": [1347, 1375], "kinetic_energy_percent": {"N": 100}}, {"branches": 6, "range_cm-1": [2035, 2257], "kinetic_energy_percent": {"C": 72, "N": 28}}], "zero_point_energy_meV_per_atom": 109.3, "vibrational_free_energy_meV_per_atom": {"50 K": 109, "100 K": 108, "200 K": 99, "298 K": 84, "600 K": 6, "1000 K": -145}, "vibrational_entropy_J_per_K_mol_atoms": {"50 K": 1.4, "100 K": 4.8, "200 K": 11.9, "298 K": 17.8, "600 K": 30.6, "1000 K": 41.7}, "isochoric_heat_capacity_J_per_K_mol_atoms": {"50 K": 2.8, "100 K": 7.4, "200 K": 13.1, "298 K": 16.2, "600 K": 20.4, "1000 K": 22.7}, "isochoric_specific_heat_at_298_K_J_per_g_K": 0.509, "mean_on_site_force_constant_N_per_m": {"In": 211, "C": 893, "N": 524}, "rms_displacement_along_one_axis_at_298_K_Å": {"In": 0.085, "C": 0.095, "N": 0.109}, "rms_displacement_along_one_axis_at_0_K_Å": {"In": 0.036, "C": 0.058, "N": 0.064}, "rms_displacement_by_axis_at_298_K_Å": {"In": {"c": 0.072, "perpendicular to c": 0.091}, "C": {"c": 0.079, "perpendicular to c": 0.101}, "N": {"c": 0.084, "perpendicular to c": 0.12}}}, "structure": {"cell": {"a": 6.094, "c": 28.914}, "sites": [["In", "12c", 0, 0, 0.1638], ["C", "18e", 0.303, 0, 0.25], ["N", "36f", 0.0047, 0.3987, 0.9574]], "relaxed_in": "r²SCAN", "starting_structure": "a calculated one from the Alexandria database"}, "ground_state": {"method": "r²SCAN", "program": "dft", "energy_above_hull_meV_per_atom": 0, "magnetic_order": "none"}, "notes_on_the_results": {"notes": ["The optical frequencies at Γ are without the shift of the longitudinal modes, which takes none above the highest.", "The zone's boundary is listed only where a wave doubles the cell. The softest mode there has 68% of its kinetic energy on In and 25% on N, and moves the atoms mostly perpendicular to c."]}, "run_times": {"this_property": ["r²SCAN single point (22 atoms, 128 k-points): 21 s on 4 vCPUs (AMD EPYC).", "r²SCAN single point, 52 runs: from 13 s (22 atoms, 128 k-points) to 68 s (44 atoms, 64 k-points) on 16 vCPUs (AMD EPYC), summing to 30 min.", "r²SCAN DFPT permittivity and Born charges with their ground state (22 atoms, 49 k-points, further k-points of its own for the field's response): 22 s on 16 vCPUs (AMD EPYC).", "phonopy, phonon spectrum and thermal properties from given force constants (22 atoms): 8 s on 4 vCPUs (AMD EPYC).", "phonopy, phonon density of states from given force constants (22 atoms): 5 s on 4 vCPUs (AMD EPYC).", "phonopy, phonon dispersion from given force constants (22 atoms): 2 s on 4 vCPUs (AMD EPYC).", "Together these used 8.3 vCPU-hours."]}}